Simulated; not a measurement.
{"formula": "CoPtAl2", "space_group": "P4/mmm", "property": "orbital make-up of the electronic states", "method": {"name": "r²SCAN, with Löwdin's projections of the states", "program": "our DFT code", "known_error": "In our tests on 61 crystals, our DFT code and VASP agreed within 0.05 eV on a centre and 1 point on a share nine times in ten, but another choice of orbitals often changes a share by 10 to 60% of itself, and typically moves a centre by 0.1 eV, or by 0.3 for an early metal's d and 0.7 for a metal's p."}, "notes": ["Our DFT code projects the states on free atoms' orbitals, made orthogonal by Löwdin's method, and our own script averages over energy, so counts and shares are approximate.", "A shell's centre is the mean energy of the middle 80% of its filled states, over all its element's atoms, and its marks are the means around their 10% and 90% points. Its count includes its share of the bonds, so a formally empty shell has one too.", "Energies are from the Fermi level, and states are counted down to −12 eV, or −17 for Al 3p. A shell may have gaps between its marks, so its centre is a mean and needn't be a level. Weight in a distant band can pull a mark far out, and the centre too.", "Densities of states are of both spins, and are converged to about 5%, except beside narrow peaks and in dips. Those at the Fermi level are averaged over about 0.1 eV, so beside a steep edge they take in its tail.", "The rest of the states lies in shells that aren't named, such as most elements' outer s, or in no orbital, as between the atoms. Most metals' empty p shells aren't projected on, so their neighbours' counts and shares take in part of that weight.", "These states are calculated without spin–orbit coupling, which would split Pt 5d.", "The remaining notes are on the crystal's structure and ground state.", "r²SCAN puts the magnetic metals Cr, Fe and Co too low in energy beside many of their compounds, so one that has been made can seem unstable, most of all where that element is among its competing phases.", "r²SCAN can give a metal moments that are too large, or that the real one lacks, and can choose the wrong order."], "structure": {"cell": {"a": 2.966, "c": 5.887}, "sites": [["Co", "1a", 0, 0, 0], ["Pt", "1b", 0, 0, 0.5], ["Al", "2h", 0.5, 0.5, 0.2272]], "relaxed_in": "r²SCAN", "starting_structure": "a calculated one from the Alexandria database"}, "values": {"filled_shells": {"Co 3d": {"electrons_per_atom": 8.0, "centre_eV": -2.13, "lower_mark_eV": -4.1, "upper_mark_eV": -1.0}, "Pt 5d": {"electrons_per_atom": 9.1, "centre_eV": -4.53, "lower_mark_eV": -6.8, "upper_mark_eV": -2.1}, "Al 3p": {"electrons_per_atom": 2.3, "centre_eV": -4.82, "lower_mark_eV": -8.8, "upper_mark_eV": -1.3}}, "states_at_the_fermi_level_per_eV_per_atom": 0.27, "mean_states_per_eV_per_atom_in_ranges_from_the_fermi_level": {"−1.5 to 0 eV": 0.54, "−0.3 to 0 eV": 0.31, "0 to 0.3 eV": 0.25, "0 to 1.5 eV": 0.33}, "shares_at_the_fermi_level_percent": {"Al 3p": 30, "Pt 5d": 27, "Co 3d": 25, "the rest": 17}, "states_at_the_fermi_level_per_eV_per_atom_of_its_element": {"Co 3d": 0.27, "Pt 5d": 0.29, "Al 3p": 0.16}}, "ground_state": {"method": "r²SCAN", "program": "our DFT code", "energy_above_hull_meV_per_atom": 36, "magnetic_order": "ferromagnetic"}, "notes_on_the_results": {"notes": ["Within 1.5 eV of the Fermi level the density of states, per eV and atom and averaged over about 0.1 eV, is highest (0.96) at the lower end of that range. Within 1.5 eV of the Fermi level it is lowest (0.22) at +0.60 eV.", "The remaining notes are on the crystal's structure and ground state.", "The crystal's relaxation began in space group Pmmm with 4 atoms in the primitive cell, and ended within 0.03 Å of the higher symmetry of space group P4/mmm."]}, "run_times": {"this_property": ["Our DFT code, r²SCAN single point with density of states (4 atoms, 864 k-points, 5,324-point k-mesh for the density of states, spin-polarised): 20 s on 16 vCPUs (Intel Xeon)."]}}